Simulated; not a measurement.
{"formula": "LaMg3Sb3", "space_group": "R-3", "property": "lattice thermal conductivity", "of": {"temperature_K": 600}, "method": {"name": "the phonons' Boltzmann equation with three-phonon, four-phonon and isotope scattering, and wave-like tunnelling between branches, on forces from r²SCAN+rVV10", "program": "The DFT code, phono3py 4.13 and FourPhonon 1.3, with our own scripts for the force constants", "known_error": "In our test of r²SCAN near 300 K on 44 crystals that are bonded in three dimensions, it lay typically 13% above single crystals' measured values and 50% above polycrystals', and one in ten was off by a factor of 2."}, "notes": ["The crystal is taken as perfectly ordered, and any mixing of its elements on one kind of site, as in a solid solution, would usually lower the conductivity, and greatly if their masses differ widely.", "The conductivity is a mean over directions, for the perfect lattice as it is at 0 K, whether or not that survives to this temperature.", "The force constants were fitted to the forces in 100 randomly displaced supercells, with Born charges found by perturbation theory with r²SCAN.", "The strongest bonds set the cubic forces' share, which says little of a loosely held atom.", "The carriers' medians are weighted by the heat that each mode carries, and that of the free path needn't be the product of the other two. These medians follow whichever modes still carry the heat, so more scattering can raise them.", "Branches are counted from the lowest at each wavevector.", "The phonons' mesh has 729 wavevectors, and a listed mode's share of the heat is that of all its equivalent wavevectors together. The modes nearest Γ also stand for the longer waves that the mesh misses, so their shares, and those of the lowest frequencies, depend on the mesh.", "Tunnelling between branches is in the conductivity, and is left out of the shares of the heat and of the medians.", "Wavevectors q are in the reciprocal axes of the conventional cell.", "The values leave out spin–orbit coupling.", "The remaining notes are on the crystal's structure and ground state.", "Without spin–orbit coupling, a narrow gap in r²SCAN+rVV10 of a compound of Sb, Te, Hg or Tl can be too wide as well as too narrow.", "With spin–orbit coupling a gap in r²SCAN+rVV10 is usually too narrow, so it needn't be nearer the real one than the gap without."], "structure": {"cell": {"a": 8.122, "c": 22.649}, "sites": [["La", "6c", 0, 0, 0.1662], ["Mg", "18f", 0.0041, 0.3263, 0.6221], ["Sb", "18f", 0.0027, 0.3416, 0.4174]], "relaxed_in": "r²SCAN+rVV10", "starting_structure": "a calculated one from the Alexandria database"}, "values": {"conductivity_W_per_m_K": 1.7, "conductivity_by_axis_W_per_m_K": {"a": 1.6, "b": 1.6, "c": 1.9}, "isotopically_pure_conductivity_W_per_m_K": 1.7, "conductivity_in_100_nm_grains_W_per_m_K": 1.2, "conductivity_by_axis_within_one_100_nm_grain_W_per_m_K": {"a": 1.1, "b": 1.1, "c": 1.4}, "frequency_below_which_heat_is_carried_in_100_nm_grains_cm-1": {"50%": 41, "90%": 96}, "percent_of_heat_by_the_lowest_three_branches_in_100_nm_grains": 71, "lattice_thermal_diffusivity_mm2_per_s": 1.3, "isochoric_heat_capacity_MJ_per_m3_K": 1.33, "heat_carriers": {"median_free_path_nm": 37, "median_speed_km_per_s": 2.2, "median_lifetime_ps": 17, "percent_of_heat_capacity_that_carries_half_the_heat": 0.66}, "frequency_below_which_heat_is_carried_cm-1": {"50%": 33, "90%": 81}, "percent_of_heat_by_frequency_cm-1": {"0 to 20": 22, "20 to 40": 39, "40 to 60": 21, "60 to 80": 7, "80 to 100": 5, "100 to 120": 3, "over 120": 3}, "percent_of_heat_by_branch": {"1": 33, "2": 22, "3": 26, "4": 2, "5": 2, "6": 2, "7 to 42": 14}, "modes_that_carry_the_most_heat": [{"branch": 1, "at": "q = (1/9, 0, 0)", "equivalent_wavevectors": 6, "frequency_cm-1": 11, "speed_km_per_s": 2.2, "lifetime_ps": 150, "percent_of_heat": 6.4}, {"branch": 3, "at": "q = (1/9, 0, 0)", "equivalent_wavevectors": 6, "frequency_cm-1": 22, "speed_km_per_s": 4.0, "lifetime_ps": 42, "percent_of_heat": 6.2}, {"branch": 3, "at": "q = (0, 0, 1/3)", "equivalent_wavevectors": 2, "frequency_cm-1": 19, "speed_km_per_s": 3.8, "lifetime_ps": 74, "percent_of_heat": 3.3}, {"branch": 1, "at": "q = (0, 1/9, 1/3)", "equivalent_wavevectors": 6, "frequency_cm-1": 16, "speed_km_per_s": 2.2, "lifetime_ps": 76, "percent_of_heat": 2.9}, {"branch": 1, "at": "q = (1/9, 0, 1/3)", "equivalent_wavevectors": 6, "frequency_cm-1": 16, "speed_km_per_s": 2.2, "lifetime_ps": 75, "percent_of_heat": 2.8}, {"branch": 3, "at": "q = (0, 1/9, 1/3)", "equivalent_wavevectors": 6, "frequency_cm-1": 30, "speed_km_per_s": 4.0, "lifetime_ps": 17, "percent_of_heat": 2.2}, {"branch": 3, "at": "q = (1/9, 0, 1/3)", "equivalent_wavevectors": 6, "frequency_cm-1": 30, "speed_km_per_s": 4.1, "lifetime_ps": 16, "percent_of_heat": 2.1}, {"branch": 2, "at": "q = (1/9, 0, 1/3)", "equivalent_wavevectors": 6, "frequency_cm-1": 17, "speed_km_per_s": 2.6, "lifetime_ps": 35, "percent_of_heat": 1.9}], "heat_capacity_weighted_anharmonic_linewidth_percent_of_frequency": 2.6, "cubic_forces_at_classical_thermal_displacements_percent_of_harmonic": 29, "four_phonon_percent_of_heat_carrying_phonons_scattering": 10, "tunnelling_percent_of_conductivity": 9}, "ground_state": {"method": "r²SCAN+rVV10", "program": "dft", "energy_above_hull_meV_per_atom": 0, "magnetic_order": "none"}, "notes_on_the_results": {"notes": ["The conductivity would be 11% higher without four-phonon scattering, and unchanged in the relaxation-time approximation.", "Our own correction for the longest sound waves, which phono3py's mesh samples poorly, gives 13% of the conductivity.", "The grains' walls are taken to scatter every phonon. The conductivity in grains includes 0.15 W/(m K) of tunnelling, which was calculated again with the walls' scattering added to the modes' widths. The values by axis within one grain include tunnelling.", "Tunnelling isn't calculated again for the mean values without four-phonon scattering and with one isotope of each element, but is held at 0.15 W/(m K).", "By the fitted force constants, the lowest optical mode at Γ is 62 cm⁻¹, with 84% of its kinetic energy on Sb; and the lowest mode of the waves that double the cell, at q = (1/2, 0, 1/2), is 43 cm⁻¹, with 61% of its kinetic energy on Sb, 28% on La and 11% on Mg. A mode can be low because its atoms are heavy, so these shares needn't show which atom is held most loosely.", "A separate calculation of its harmonic spectrum, by frozen waves, found no imaginary mode at its own wavevectors."]}, "run_times": {"this_property": ["Drawing of randomly displaced supercells: 2 s on 4 vCPUs (AMD EPYC).", "r²SCAN+rVV10 single point, 104 runs: from 8 s (42 atoms, 4 k-points) to 38 s (70 atoms, 9 k-points) on 16 vCPUs (AMD EPYC), summing to 31 min.", "r²SCAN DFPT permittivity and Born charges with their ground state (14 atoms, 50 k-points, 5×5×5 k-mesh for the density and further k-points of its own for the field's response): 1.7 min on 16 vCPUs (AMD EPYC).", "phono3py and FourPhonon, phonon Boltzmann transport with three-phonon scattering and randomly sampled four-phonon processes, after a fit of force constants to given forces (14 atoms, 729 three-phonon q-points): 7.5 min on 16 vCPUs (AMD EPYC).", "Together these used 11 vCPU-hours."]}}